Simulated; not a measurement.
{"formula": "Mg2In2Se5", "space_group": "P-3m1", "property": "point defect", "of": {"defect": "interstitial In"}, "method": {"name": "HSE06 supercell at one k-point, with the atoms held where r²SCAN+rVV10 left them after a search in PBEsol, and corrected for its size", "program": "VASP 6.6.1, with our DFT code for the band gap and the permittivities, and pydefect 0.10.1 for the correction"}, "notes": ["Charges from +3 to −3 were calculated, in a supercell of 63 atoms whose images lie 10.6 Å apart. There, at one mean-value k-point, away from Γ, VASP relaxed 18 defect structures with PBEsol, and then, with r²SCAN+rVV10, the best at each charge that the defect held. A relaxation stops, often at its first step in the second functional, once it is predicted to gain under 4 meV more in the first or 8 meV in the second, and that gain is counted. One that runs out of steps may have up to 50 meV left. The size correction (after Kumagai and Oba) uses a static permittivity of 9.0 to 13.5 by axis.", "Only its likeliest places were calculated, so a lower one may have been missed. Only the nearest neighbours are listed, so longer bonds may be left out.", "A shallow level's depth isn't the hybrid's own, since the model takes its mass and permittivity from the study in r²SCAN."], "caution": "The crystal's structure or ground state is in some doubt; see the notes after the results.", "values": {"host_band_gap_eV": 1.45, "stable_charges": [3, 1, 0], "transition_levels": [{"charges": "+3/+1", "above_valence_band_eV": 1.02, "below_conduction_band_eV": 0.43}, {"charges": "+1/0", "above_valence_band_eV": 1.43, "below_conduction_band_eV": 0.01, "kind": "shallow donor"}]}, "structure": {"cell": {"a": 4.021, "c": 16.431}, "sites": [["Mg", "2d", "1/3", "2/3", 0.0957], ["In", "2d", "1/3", "2/3", 0.6714], ["Se", "1a", 0, 0, 0], ["Se", "2d", "1/3", "2/3", 0.404], ["Se", "2d", "1/3", "2/3", 0.8233]], "relaxed_in": "r²SCAN+rVV10", "starting_structure": "a calculated one, made by putting other elements into a structure from the Materials Project or the Crystallography Open Database and relaxing it with the learned potential PET-OMat"}, "ground_state": {"method": "r²SCAN+rVV10", "program": "our DFT code", "energy_above_hull_meV_per_atom": 11, "magnetic_order": "none"}, "notes_on_the_results": {"notes": ["VASP then ran HSE06 on five of the defect's structures and on the perfect cell, with the atoms held. Those are the states that were stable in r²SCAN or might become so, and the hybrid hasn't tested any other charge. The valence-band top is the perfect cell's highest level, moved by r²SCAN's step from its k-point to the true top, and the gap of 1.4 eV is HSE06's by our DFT code.", "As the Fermi level rises through the gap, the defect's charge goes from +3 to +1, then 0. (+3/+1) lies 1.02 eV above the valence-band top and 0.43 eV below the conduction-band bottom. It takes more than one electron at once (negative U), and there the charge +2 lies 0.29 eV higher by a hydrogen-like estimate. (+1/0) is shallow: no deeper state of its electron was found, and a hydrogen-like model with a calculated band mass of 0.16 free-electron masses binds it by roughly 0.015 eV. No negative state was found to be stable in the gap.", "Counting from the valence-band top, the study from r²SCAN+rVV10's energies, in the same gap, has (+3/+1) at 0.91 eV; (+1/0) shallow, about 0.015 eV from the conduction-band bottom by a hydrogen-like model.", "At a charge of +3, it has 4 Se at 2.51 to 2.64 Å. At a charge of +1, it has 6 Se at 2.93 Å.", "The remaining notes are on the crystal's structure and ground state.", "At its size, the gap in r²SCAN+rVV10 is typically 20 to 40% too narrow, by our tests, and can be under half the real one."], "on_the_method": {"known_error": "This sort of defect wasn't checked systematically, but donors' levels deeper than 0.1 eV were 0.3 eV from measured ones on average, and anion vacancies' 0.5 eV."}}, "run_times": {"this_property": ["Our DFT code, r²SCAN single point, 2 runs (9 atoms): 5 s (72 k-points) and 7 s (225 k-points) on 4 vCPUs.", "Our DFT code, r²SCAN single point with band energies, 2 runs (9 atoms, 72 k-points): 6 s (bands at 4 k-points) and 10 s (bands at 59 k-points) on 4 vCPUs.", "Our DFT code, HSE06 single point (9 atoms, 98 k-points): 62 s on 16 vCPUs (Intel Xeon).", "Our DFT code, r²SCAN single point with band energies (9 atoms, 98 k-points, bands at 4 k-points): 7 s on 4 vCPUs (Intel Xeon 6975P-C).", "Our DFT code, r²SCAN DFPT Γ-point phonons, permittivity and Born charges with their ground state (9 atoms, 144 k-points, 288-point k-mesh for the density and further k-points of its own for the field's response): 3.3 min on 4 vCPUs (AMD EPYC 9R45).", "pydefect, finite-size charge corrections, 30 runs: 2 to 5 s each on 4 vCPUs, summing to 75 s.", "Its runs, timed or not, include those on the perfect crystal, and the semilocal search for the defect's structures."]}}